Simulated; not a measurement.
{"subject": "Diffusion of one W adatom on Pt(111) under 1.5% of biaxial compression", "series": ["Adatoms on Pt(111) under 1.5% of biaxial compression, in which the adatom changes", "W adatoms on Pt(111), under strain, in which the biaxial strain changes"], "substrate": "The cell has Pt₆₄ and one adatom, in 10.94 × 10.94 Å at 60°, and is 22.3 Å high. It was cut from the fcc crystal (a = 3.926 Å in r²SCAN+rVV10), with close-packed rows along x, and its lowest 32 atoms are held. The clean slab was relaxed in each semilocal method, also from one random shake, which found nothing lower by over 0.02 eV. No other reconstruction was tried, whatever the real face does.", "method": {"r²SCAN+rVV10": "Plane-wave PAW in the DFT code, with a cutoff of 570 eV (the middle of a smooth one), 3 × 3 k-points centred on Γ, Gaussian smearing of 0.15 eV extrapolated to zero, and a dipole correction. Spin is collinear, with a free moment. Each site and saddle is converged to 0.03 eV/Å on DFT's own forces, and each saddle's DFT curvature along its path is negative or nearly zero, unless a doubt says otherwise. Forces had an SCF tolerance of 1e-6 eV an atom, which is looser than the default. Each energy had the default, and the program's search for lower electronic states.", "PBEsol": "Converged in the same way at its own lattice constant (-0.2%), with a cutoff of 420 eV. Its points began at r²SCAN+rVV10's, and it had no search of its own for other sites or paths.", "RPBE": "Converged in the same way at its own lattice constant (+1.7%), with a cutoff of 420 eV. Its points began at r²SCAN+rVV10's, and it had no search of its own for other sites or paths.", "search": "The learned potential PET-MAD-S v1.6.0 and then PET-OMAD-S v1.0.0, corrected to this case's 31 r²SCAN+rVV10 points, proposed the structures. From 6 unlike places it found 2 sites and traced 2 paths between sites, and 4 exchanges with one surface atom, of which DFT followed the lowest if it came within about 0.6 eV of the hops. Every energy here is DFT's, but which sites a saddle joins, and the stability of each point in other directions, rest on that corrected potential.", "left_out": "The energies have no zero-point or thermal part, and no spin–orbit coupling. The cell is neutral, and the surface has no defects but those named."}, "known_errors": ["No measurement on a strained, capped, alloyed or partly covered metal was compared. Against 87 measured barriers on flat faces, mostly of metals, r²SCAN+rVV10's median error is 26% (0.08 eV), more often too high than too low, which misses our mark of 20%. Between cases that share an adatom or a substrate and differ by over 0.1 eV, it has the right order in 169 of 186 pairs, with a mean error of 47% of the mean difference. The measurements have errors too, and those of different laboratories sometimes differ severalfold. On the 67 that all three have, the median errors are 25% in r²SCAN+rVV10, 26% in PBEsol and 19% in RPBE.", "Against 26 measured adsorption energies of metal atoms, nearly all on metals, r²SCAN+rVV10's median error is 26% (0.53 eV; always guessing the measured median gives 15%), and it binds too strongly in 21. That misses our mark of 10%.", "A harder search from other starts, begun on another potential, was made for 24 random cases of this sort. It changed none of 31 barriers by over 0.03 eV, and 2 more had a value in only one of the searches. Rearranged structures are only met by chance, and it met one over 0.1 eV below the usual search's lowest in 1 of those cases. In one its lowest site was 1.6 eV (20%) higher.", "In 15 random cases on flat metals, two more layers with a finer k-mesh and more vacuum changed barriers by a mean of 0.01 eV (2% of their mean size) and at most 0.03 eV, and adsorption energies by a mean of 0.04 eV (1% or less of their mean size) and at most 0.14 eV. In 1 case the larger cell gave no barrier. In one more the two cells' lowest sites were unlike structures, 2.8 eV apart.", "In 11 random cases on flat metals, a wider cell changed barriers by a mean of 0.01 eV (3% of their mean size) and at most 0.07 eV, and adsorption energies by a mean of 0.04 eV (1% of their mean size) and at most 0.11 eV. In one more the two cells' lowest sites were unlike structures, 1.1 eV apart."], "meanings": "An adsorption energy is from the clean slab and the free atom, and is negative where the atom binds. A barrier for hopping is the highest saddle on the lowest route that was found from the adatom's lowest site to a copy of it, less that site's energy. A structure counts as rearranged, and not as a site, if an atom of the slab has left its place, or if the adatom lies over 2 Å below where it would touch the slab from above (by covalent radii). In an exchange the adatom takes a surface atom's place, and that atom becomes the adatom. Its barrier also counts from the lowest site.", "doubts": ["Some of these results are doubtful; see the notes after them."], "energies_eV": {"barrier for hopping, in the easiest direction": {"r²SCAN+rVV10": 0.281, "PBEsol": 0.267, "RPBE": 0.264}, "barrier for exchange with a surface atom": {"r²SCAN+rVV10": 0.891, "PBEsol": 1.19, "RPBE": 0.794}, "adsorption energy": {"r²SCAN+rVV10": -6.01, "PBEsol": -6.72, "RPBE": -5.568}, "energy after an exchange, from the adatom's lowest site": {"r²SCAN+rVV10": -2.369}}, "agreement_between_methods": ["The barrier for hopping spans 0.017 eV among these 3 methods, or 6% of their mean size.", "The adsorption energy spans 1.152 eV among these 3 methods, or 19% of their mean size.", "Of the easiest hop and exchange, the easiest hop is lower in r²SCAN+rVV10, PBEsol and RPBE.", "They agree on the sign of each energy that more than one of them gives."], "rates_per_second": {"about": "At 25, 100, 250 and 400 °C, for crossing one copy of that saddle from the site that its barrier counts from, by transition-state theory with no tunnelling or recrossing. Every method takes r²SCAN+rVV10's prefactors, which treat the adatom alone, on a held slab, as a quantum harmonic oscillator. The prefactors haven't been checked against measurements, and an error of 0.1 eV in a barrier changes a rate 49-fold at 25 °C and 5.6-fold at 400 °C.", "hopping, in the easiest direction": {"prefactor": "4.6e12, 4.5e12, 4.5e12, 4.5e12 (from vibrations of 4.3, 4.3 and 5.8 THz at the site, and 4.4 and 5.4 THz across the saddle)", "r²SCAN+rVV10": "8.1e7, 7.3e8, 8.8e9, 3.5e10", "PBEsol": "1.4e8, 1.1e9, 1.2e10, 4.5e10", "RPBE": "1.6e8, 1.2e9, 1.3e10, 4.7e10", "fastest_over_slowest": "1.9, 1.7, 1.5, 1.3"}, "exchange with a surface atom": {"prefactor": "4.6e12, 4.5e12, 4.5e12, 4.5e12 (assumed to be that for hopping in the easiest direction, so these rates may be tenfold off or more)", "r²SCAN+rVV10": "4.0e-3, 4.2e0, 1.2e4, 9.6e5", "PBEsol": "3.5e-8, 3.8e-4, 1.5e1, 5.5e3", "RPBE": "1.7e-1, 8.6e1, 1.0e5, 5.1e6", "fastest_over_slowest": "4.9e6, 2.2e5, 6.5e3, 9.2e2"}}, "routes_in_r²SCAN+rVV10": {"barrier for hopping, in the easiest direction": "Routes of this height span the whole plane. On the corrected potential one of them has 2 moves, of 1.6 and 1.6 Å, and advances by (2.7, 0.0) Å.", "barrier for exchange with a surface atom": "On the corrected potential the Pt atom that is pushed out ends 2.5 Å from where the adatom was."}, "sites_and_saddles_in_r²SCAN+rVV10": {"lowest site": {"place": "an fcc hollow (above no atom of the second layer)", "nearest_neighbours_A": "3 Pt at 2.32", "height_over_the_clean_slab's_outermost_atom_A": 1.65, "most_displaced_atom_of_the_slab": "Pt, by 0.27 Å", "adatom's_Bader_charge_e": 1.09, "adatom's_Hirshfeld_moment_muB": 0.0, "change_in_the_work_function_eV": -1.06, "atoms_around_the_adatom_A": "W 0.00 0.00 0.00; Pt 0.00 1.78 -1.48; Pt -1.55 -0.89 -1.48; Pt 1.54 -0.89 -1.48; Pt -2.75 1.59 -1.64; Pt 2.75 1.59 -1.64; Pt 0.00 -3.17 -1.64; Pt 0.00 -1.56 -3.90; Pt -1.35 0.78 -3.90; Pt 1.35 0.78 -3.90"}, "saddle of the hop": {"energy_over_the_lowest_site_eV": 0.281, "place": "0.2 Å from a bridge", "nearest_neighbours_A": "1 Pt at 2.31, 1 Pt at 2.32, 1 Pt at 2.45", "height_over_the_clean_slab's_outermost_atom_A": 1.61, "most_displaced_atom_of_the_slab": "Pt, by 0.33 Å", "adatom's_Bader_charge_e": 1.09, "adatom's_Hirshfeld_moment_muB": 0.56, "cell's_moment_muB": 0.18, "change_in_the_work_function_eV": -0.83, "adatom's_rough_share_of_the_motion_along_the_path": 0.55, "atoms_around_the_adatom_A": "W 0.00 0.00 0.00; Pt -1.08 1.24 -1.63; Pt 0.54 -1.55 -1.63; Pt 1.80 1.04 -1.29; Pt -2.19 -1.27 -1.33; Pt 3.25 -1.34 -1.60; Pt 0.46 3.49 -1.60; Pt 0.46 0.26 -3.85; Pt -0.93 -3.75 -1.60; Pt -3.72 1.07 -1.60"}, "saddle of the exchange": {"energy_over_the_lowest_site_eV": 0.891, "nearest_neighbours_A": "1 Pt at 2.31, 2 Pt at 2.34", "height_over_the_clean_slab's_outermost_atom_A": 1.37, "most_displaced_atom_of_the_slab": "Pt, by 2.01 Å, with its neighbours 1 W at 2.31 Å", "adatom's_Bader_charge_e": 1.23, "adatom's_Hirshfeld_moment_muB": 1.01, "cell's_moment_muB": 0.44, "change_in_the_work_function_eV": -0.49, "adatom's_rough_share_of_the_motion_along_the_path": 0.53, "atoms_around_the_adatom_A": "W 0.00 0.00 0.00; Pt -1.99 -1.14 0.28; Pt 0.26 1.91 -1.33; Pt 1.78 -0.73 -1.33; Pt -2.44 1.75 -1.31; Pt 0.29 -2.99 -1.31; Pt 3.05 1.76 -1.38; Pt -1.02 0.96 -3.59; Pt 0.33 -1.36 -3.59; Pt -2.43 -3.03 -1.40; Pt -3.84 -0.59 -1.41; Pt 1.69 0.98 -3.65"}, "end of the exchange": {"energy_over_the_lowest_site_eV": -2.369, "nearest_neighbours_A": "1 Pt at 2.40, 2 Pt at 2.61, 2 Pt at 2.64, 3 Pt at 2.70, 2 Pt at 2.86", "height_over_the_clean_slab's_outermost_atom_A": -0.11, "most_displaced_atom_of_the_slab": "Pt, by 2.34 Å, with its neighbours 1 W at 2.40, 2 Pt at 2.63 Å", "place": "in the place of the atom that it pushed out", "adatom's_Bader_charge_e": 1.56, "adatom's_Hirshfeld_moment_muB": 0.0, "change_in_the_work_function_eV": -0.55, "atoms_around_the_adatom_A": "W 0.00 0.00 0.00; Pt -1.11 0.64 2.03; Pt 1.26 -2.28 0.17; Pt 2.60 0.05 0.17; Pt -1.34 -0.77 -2.14; Pt 0.00 1.55 -2.14; Pt 1.27 2.38 0.15; Pt -1.43 -2.29 0.15; Pt 1.38 -0.79 -2.19; Pt -1.44 2.46 0.17; Pt -2.85 0.02 0.17; Pt 0.00 -3.16 -2.19; Pt 2.74 1.59 -2.19; Pt -2.75 1.59 -2.18"}, "other site 1": {"energy_over_the_lowest_site_eV": 0.157, "place": "an hcp hollow (above an atom of the second layer)", "nearest_neighbours_A": "3 Pt at 2.32", "height_over_the_clean_slab's_outermost_atom_A": 1.62, "most_displaced_atom_of_the_slab": "Pt, by 0.22 Å", "adatom's_Bader_charge_e": 1.09, "adatom's_Hirshfeld_moment_muB": 0.48, "change_in_the_work_function_eV": -0.91, "atoms_around_the_adatom_A": "W 0.00 0.00 0.00; Pt 0.00 -1.77 -1.51; Pt -1.53 0.88 -1.51; Pt 1.53 0.88 -1.51; Pt -2.76 -1.59 -1.60; Pt 2.76 -1.59 -1.60; Pt 0.00 3.19 -1.60; Pt 0.00 0.00 -3.85"}}, "clean_surface": {"work_function_eV": {"r²SCAN+rVV10": 5.85, "PBEsol": 5.82, "RPBE": 5.57}, "top_layer's_d_band_centre_from_the_Fermi_level_eV": {"r²SCAN+rVV10": {"Pt": -2.41}}}, "free_atom": {"moment_muB": {"r²SCAN+rVV10": 6.0, "PBEsol": 6.0, "RPBE": 6.0}, "note": "Each is that method's lowest state, while the real atom has 4 unpaired electrons (by ASE's table)."}, "notes_on_the_results": {"doubts": ["For the clean slab, the program warned in r²SCAN+rVV10 that it couldn't rule out a lower magnetic state.", "For the lowest site, saddle of the exchange and end of the exchange, the program warned in r²SCAN+rVV10 that it couldn't confirm the electronic state as the lowest."]}, "run_times": ["r²SCAN+rVV10 relaxation of a bulk metal in the DFT code (1 atoms): 10 s on 8 vCPUs (AMD EPYC).", "r²SCAN+rVV10 relaxation of a clean slab (64 atoms): 1,061 s on 16 vCPUs (AMD EPYC).", "search for sites and paths on the learned potential PET-MAD-S v1.6.0 (65 atoms): 694 s on 8 vCPUs (Intel Xeon).", "r²SCAN+rVV10 single points that steer the search in the DFT code, 7 runs (65 atoms): 17 to 20 s each on one H100.", "search for sites and paths on the learned potential PET-OMAD-S v1.0.0, corrected to the DFT points so far, 4 runs (65 atoms): 91 to 290 s each on 8 vCPUs (AMD EPYC, Intel Xeon).", "r²SCAN+rVV10 points that settle a minimum, and its search for lower states, in the DFT code, 3 runs (65 atoms): 72 to 94 s each on one H100.", "r²SCAN+rVV10 points that settle a saddle, and its search for lower states, in the DFT code, 3 runs (65 atoms): 64 to 115 s each on one H100.", "r²SCAN+rVV10 single point of a clean slab, with the search for lower states, in the DFT code (64 atoms): 2,385 s on 16 vCPUs (Intel Xeon 6975P-C).", "r²SCAN+rVV10 states of a free atom in the DFT code (1 atoms): 43 s on 8 vCPUs (AMD EPYC).", "r²SCAN+rVV10 single points for the adatom's vibrations in the DFT code, 2 runs (65 atoms): 30 to 116 s each on one H100.", "PBEsol relaxation of a bulk metal in the DFT code (1 atoms): 7 s on 8 vCPUs (AMD EPYC).", "PBEsol relaxation of a clean slab, 2 runs (64 atoms): 53 to 374 s each on 16 vCPUs (AMD EPYC).", "PBEsol single point of a clean slab, with the search for lower states, in the DFT code (64 atoms): 192 s on 16 vCPUs (AMD EPYC).", "PBEsol states of a free atom in the DFT code (1 atoms): 13 s on 8 vCPUs (AMD EPYC).", "PBEsol points that settle a minimum, and its search for lower states, in the DFT code, 2 runs (65 atoms): 30 to 32 s each on one H100.", "PBEsol points that settle a saddle, and its search for lower states, in the DFT code, 2 runs (65 atoms): 29 to 60 s each on one H100.", "RPBE relaxation of a bulk metal in the DFT code (1 atoms): 8 s on 8 vCPUs (AMD EPYC).", "RPBE relaxation of a clean slab, 2 runs (64 atoms): 25 to 368 s each on 16 vCPUs (AMD EPYC, Intel Xeon).", "RPBE single point of a clean slab, with the search for lower states, in the DFT code (64 atoms): 284 s on 16 vCPUs (Intel Xeon).", "RPBE states of a free atom in the DFT code (1 atoms): 13 s on 8 vCPUs (AMD EPYC).", "RPBE points that settle a minimum, and its search for lower states, in the DFT code, 2 runs (65 atoms): 31 to 40 s each on one H100.", "RPBE points that settle a saddle, and its search for lower states, in the DFT code, 2 runs (65 atoms): 39 to 40 s each on one H100."]}